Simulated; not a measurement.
{"formula": "Pd15Zn4Bi", "space_group": "P4/mmm", "property": "plasma frequency and Fermi velocity", "method": {"name": "r²SCAN", "program": "The DFT code and BoltzTraP2 26.3.1", "known_error": "In our tests on 28 metals, its plasma frequencies missed the measured ones by 13% in the median and were mostly too high, most of all in the magnets Fe and FeSn, at 1.7 and 2.6 times the measured."}, "notes": ["BoltzTraP2 interpolated the bands from 3125 irreducible k-points. The sums over the Fermi surface are at 300 K, without spin–orbit coupling. The plasma frequency is Drude's, unscreened. All electrons are taken to have one mean free path λ, which isn't calculated. Correlations that make electrons heavier are left out."], "structure": {"cell": {"a": 3.976, "c": 19.068}, "sites": [["Pd", "1a", 0, 0, 0], ["Pd", "2e", 0, 0.5, 0.5], ["Pd", "2g", 0, 0, 0.2091], ["Pd", "2g", 0, 0, 0.4036], ["Pd", "4i", 0, 0.5, 0.1114], ["Pd", "4i", 0, 0.5, 0.3069], ["Zn", "2h", 0.5, 0.5, 0.21], ["Zn", "2h", 0.5, 0.5, 0.4028], ["Bi", "1c", 0.5, 0.5, 0]], "relaxed_in": "r²SCAN", "starting_structure": "a calculated one from the Alexandria database"}, "values": {"plasma_frequency_eV": 3.57, "rms_fermi_velocity_1e5_m_per_s": 2.88, "resistivity_times_mean_free_path_1e-16_ohm_m2": 14.3, "lowest_plasma_frequency_eV": 3.23, "highest_plasma_frequency_eV": 3.73, "resistivity_times_mean_free_path_along_best_axis_1e-16_ohm_m2": 13.5, "resistivity_times_mean_free_path_along_worst_axis_1e-16_ohm_m2": 15.9}, "ground_state": {"method": "r²SCAN", "program": "dft", "energy_above_hull_meV_per_atom": 46, "magnetic_order": "none"}, "notes_on_the_results": {"notes": ["The plasma frequency is 3.73 eV in the ab plane and 3.23 along c, with a root mean square of 3.57. On their own k-mesh, these sums have 0.89 states per eV and atom at the Fermi level.", "The resistivity times λ is 13.5 × 10⁻¹⁶ Ω m² in the ab plane and 15.9 along c, with a harmonic mean of 14.3."]}, "run_times": {"this_property": ["r²SCAN single point with band energies, 18 runs (20 atoms, 144 k-points): from 11 s (bands at 44 k-points) to 1.9 min (bands at 320 k-points) on 16 vCPUs, summing to 20 min.", "BoltzTraP2, band interpolation and Boltzmann transport, 6 runs (20 atoms, 14 bands): from 3 s (84 irreducible k-points) to 1.9 min (3,125 irreducible k-points) on 4 vCPUs (AMD EPYC), summing to 2.5 min.", "Together these used 5.5 vCPU-hours."]}}